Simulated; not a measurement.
{"formula": "La3MgGa2", "space_group": "P-3m1", "property": "relaxed structure and formation energy", "method": {"name": "r²SCAN", "program": "dft", "known_error": "On alloys and other crystals with few anions or none in our tests, it missed measured formation enthalpies by 0.05 eV per atom and volumes by 1.5% on average. Its competing phases and elements may have used any of our builds. Put on one zero, their energies agreed within 0.13 meV per atom in nine of ten, but about one magnetic run in fifty ended in another state."}, "notes": ["The hull is built from a list of measured and predicted phases of these elements, in the same method. Most of those were relaxed by a learned potential and then loosely by DFT, which in a few left the potential's cell as it was.", "The states at the Fermi level are averaged over about 0.1 eV.", "A label such as La1 counts that element's sites, in the structure's order.", "The formation energy is relative to double hcp La, hcp Mg and α-Ga.", "Our list of phases has no other structure of this formula, so none was compared."], "structure": {"cell": {"a": 5.408, "c": 13.325}, "sites": [["La", "2c", 0, 0, 0.2362], ["La", "2d", "1/3", "2/3", 0.0676], ["La", "2d", "1/3", "2/3", 0.5796], ["Mg", "2d", "1/3", "2/3", 0.3247], ["Ga", "1a", 0, 0, 0], ["Ga", "1b", 0, 0, 0.5], ["Ga", "2d", "1/3", "2/3", 0.818]], "relaxed_in": "r²SCAN", "before_relaxation": {"source": "a calculated one from the Alexandria database", "space_group": "P-3m1", "cell": {"a": 5.404, "c": 13.28}, "sites": [["La", "2c", 0, 0, 0.2386], ["La", "2d", "1/3", "2/3", 0.0709], ["La", "2d", "1/3", "2/3", 0.5808], ["Mg", "2d", "1/3", "2/3", 0.3265], ["Ga", "1a", 0, 0, 0], ["Ga", "1b", 0, 0, 0.5], ["Ga", "2d", "1/3", "2/3", 0.8212]]}}, "values": {"formation_energy_eV_per_atom": -0.464, "energy_above_hull_meV_per_atom": 61, "cohesive_energy_eV_per_atom": 3.66, "band_gap_eV": 0.0, "states_at_fermi_level_per_eV_per_atom": 0.65, "unenhanced_sommerfeld_coefficient_mJ_per_K2_per_mol_of_atoms": 1.53, "density_g_per_cm3": 5.71, "volume_Å3_per_atom": 28.12, "magnetic_order": "none", "dimensions_of_bonding": 3, "is_polar": false, "nearest_neighbours_Å": {"La–Ga": 3.15, "La–Mg": 3.34}, "neighbours": {"La1": "5 Ga (1 at 3.15, 3 at 3.20 and 1 at 3.52 Å), 3 Mg at 3.34 Å and 6 La (3 at 3.85 and 3 at 3.97 Å)", "La2": "7 Ga (3 at 3.25, 1 at 3.33 and 3 at 3.47 Å), 1 Mg at 3.42 Å and 6 La (3 at 3.60 and 3 at 3.85 Å)", "La3": "4 Ga (1 at 3.18 and 3 at 3.30 Å), 4 Mg (3 at 3.37 and 1 at 3.40 Å) and 6 La (3 at 3.78 and 3 at 3.97 Å)", "Mg": "8 La at 3.34 to 3.42 Å", "Ga1": "8 La (2 at 3.15 and 6 at 3.25 Å) [cube]", "Ga2": "8 La (6 at 3.30 and 2 at 3.52 Å)", "Ga3": "8 La at 3.18 to 3.47 Å"}, "shortest_distances_of_other_pairs_Å": {"Mg–Ga": 3.66, "Ga–Ga": 3.95}, "lowest_mixture_of_other_formulas": [{"formula": "La5Ga3", "space_group": "P4/ncc", "share_of_atoms": 0.571, "formation_energy_eV_per_atom": -0.557, "structure_is_from": "the Materials Project"}, {"formula": "LaMgGa", "space_group": "P-62m", "share_of_atoms": 0.357, "formation_energy_eV_per_atom": -0.548, "structure_is_from": "the Materials Project"}, {"formula": "LaMg2", "space_group": "Fd-3m", "share_of_atoms": 0.071, "formation_energy_eV_per_atom": -0.15, "structure_is_from": "the Materials Project"}], "energy_above_that_mixture_meV_per_atom": 61}, "notes_on_the_results": {"notes": ["DFT reaches this structure both by itself and after a learned potential has taken the relaxation's first steps. No distortion of lower symmetry was looked for, except any that an order of spins or orbitals brings, so the crystal may be unstable against one.", "No lower state came from starting with parallel or opposed spins."]}, "run_times": {"relaxation_and_ground_state": ["The learned potential PET-MAD, first guess at the structure, which DFT may not use (12 atoms): 17 s on 4 vCPUs (AMD EPYC).", "r²SCAN single point, 12 runs (12 atoms): from 15 s (144 k-points, light settings) to 56 s (144 k-points, spin-polarised, light settings) on 4 vCPUs (Intel Xeon), summing to 6.3 min.", "r²SCAN relaxation (12 atoms, 144 k-points, 6 steps): 16 s on 16 vCPUs (Intel Xeon).", "r²SCAN relaxation (12 atoms, 50 k-points, 4 steps): 15 s on 4 vCPUs (Intel Xeon).", "r²SCAN single point with band energies (12 atoms, 144 k-points, bands at 69 k-points): 9 s on 16 vCPUs (AMD EPYC).", "Together these used 34 vCPU-minutes."]}}